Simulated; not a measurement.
{"formula": "AuAlS2", "space_group": "Cmme", "property": "spin–orbit splittings at the band edges", "method": {"name": "r²SCAN with spin–orbit coupling", "program": "dft", "known_error": "In our tests on 11 semiconductors with no atom heavier than tellurium, r²SCAN's split-off energies were typically 5% under the measured ones (in Carrier and Wei, arXiv:cond-mat/0403409), while its gaps are usually too narrow, and its spin splittings have had only one test against measurement (Sakano et al., arXiv:1205.3005)."}, "notes": ["The bands, and so the gap, were made self-consistent with spin–orbit coupling, with no atom moved.", "The crystal has an inversion, which with time reversal keeps every level twofold, so no band's spins are split.", "Coordinates of k are in the reciprocal axes of the conventional cell.", "The remaining notes are on the crystal's structure and ground state.", "The gap in r²SCAN+rVV10 is typically 20 to 30% too narrow, by our tests."], "caution": "The crystal's structure or ground state is in some doubt; see the notes after the results.", "structure": {"cell": {"a": 6.013, "b": 14.176, "c": 4.238}, "sites": [["Au", "4g", 0, 0.25, 0.1699], ["Al", "4a", 0.25, 0, 0], ["S", "8m", 0, 0.0903, 0.2632]], "relaxed_in": "r²SCAN+rVV10", "starting_structure": "a calculated one from the Alexandria database"}, "values": {"r²SCAN_gap_without_the_coupling_eV": 2.5, "r²SCAN_gap_with_the_coupling_eV": 2.4, "valence_top_at": "Γ", "conduction_bottom_at": "near k = (0.53, 0, 0.46)", "valence_spin_splitting_meV": 0, "valence_spin_splitting_coefficient_α_eV_Å": 0, "conduction_spin_splitting_meV": 0, "conduction_spin_splitting_coefficient_α_eV_Å": 0}, "ground_state": {"method": "r²SCAN+rVV10", "program": "dft", "energy_above_hull_meV_per_atom": 134, "magnetic_order": "none"}, "notes_on_the_results": {"notes": ["Without the coupling, neither edge is a threefold level that lies clear of the other bands, so no split-off energy is given.", "The remaining notes are on the crystal's structure and ground state.", "The crystal's relaxation moved far from the starting structure.", "The crystal lies 134 meV per atom above another structure of this formula, one from OQMD in space group R-3m."]}, "run_times": {"this_property": ["r²SCAN single point, 2 runs (8 atoms): 7 s (48 k-points) and 12 s (224 k-points) on 4 vCPUs (Intel Xeon).", "r²SCAN single point with band energies, 3 runs (8 atoms, 48 k-points): from 7 s (bands at 15 k-points) to 11 s (bands at 78 k-points) on 4 vCPUs (Intel Xeon), summing to 27 s.", "r²SCAN+SOC single point with band energies (8 atoms, 48 k-points, with a search for the band edges over many further k-points): 11 s on 16 vCPUs (Intel Xeon).", "Together these used 6.0 vCPU-minutes."]}}